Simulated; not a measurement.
{"formula": "Zr3CoSi3", "space_group": "C2/m", "property": "magnetic moments under pressure", "method": {"name": "r²SCAN, from cells of slightly less and more volume with the shape and atoms relaxed, at 0 K", "program": "dft", "known_error": "In our tests of r²SCAN on three strongly magnetic metals, the net moment's fall with pressure was within 12% of the measured one in two of them, but three times too small in YFe₂, and in 29 crystals whose d ln m/d ln V was 1 or more, another meta-GGA found no magnetic order in half, and typically differed by a factor of two in the rest."}, "notes": ["The remaining notes are on the crystal's structure and ground state.", "r²SCAN can give a metal moments that are too large, or that the real one lacks, and can choose the wrong order."], "values": {"log_moment_slope_with_log_volume": 2.44, "hydrostatic_bulk_modulus_GPa": 156}, "structure": {"cell": {"a": 9.902, "b": 3.865, "c": 12.876, "beta": 110.57}, "sites": [["Zr", "4i", 0.0231, 0, 0.3794], ["Zr", "4i", 0.1051, 0, 0.9195], ["Zr", "4i", 0.2464, 0, 0.2263], ["Co", "4i", 0.2596, 0, 0.589], ["Si", "4i", 0.365, 0, 0.4526], ["Si", "4i", 0.3858, 0, 0.9246], ["Si", "4i", 0.4587, 0, 0.7616]], "relaxed_in": "r²SCAN", "starting_structure": "a calculated one from the Alexandria database"}, "ground_state": {"method": "r²SCAN", "program": "dft", "energy_above_hull_meV_per_atom": 0, "magnetic_order": "antiferromagnetic"}, "notes_on_the_results": {"notes": ["With 2% less and more volume (steps of 0.02 in ln V), and the shape and atoms relaxed, in the same magnetic order, the pressure changes by +3.25 and −2.98 GPa, which is a bulk modulus of 156 GPa. Each 1% of volume changes a by 0.30%, b by 0.36% and c by 0.34%, and the angles too.", "The integral of the spin density's size, which is 0.19 μB per atom, changes by −4.99% when squeezed and by +4.79% when stretched, so d ln m/d ln V is 2.44."]}, "run_times": {"this_property": ["r²SCAN relaxation in a fixed cell, 7 runs (28 atoms, 240 k-points, spin-polarised): from 61 s (1 step) to 2.2 min (4 steps) on 16 vCPUs (AMD EPYC), summing to 13 min."]}}